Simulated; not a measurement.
{"formula": "LaOBr", "space_group": "P4/nmm", "property": "the band gap in LAK, TASK, mTASK or HLE17, semilocal stand-ins for a hybrid", "method": {"name": "a meta-GGA made for gaps, starting from the crystal as relaxed in r²SCAN", "program": "GPAW 26.7.0", "settings": {"functional": "HLE17"}, "run_in": "HLE17", "in_general": "Each meta-GGA is self-consistent on the ground state's structure and magnetic order, without spin–orbit coupling. Against measured gaps, our mean signed errors for s–p semiconductors and for insulators over 4.5 eV were: TASK +0.1 and −0.5 eV, mTASK +0.4 and +0.5, LAK −0.2 and −2.4, HLE17 −0.3 and −1.7, and r²SCAN −0.6 and −2.5. All were low for oxides with empty d shells, and TASK averaged −0.7 in oxides and fluorides. The tests of TASK, mTASK, LAK and HLE17 were in VASP. Here GPAW gives the levels, calling Libxc through a wrapper of our own, and our own scripts find the band edges. In GPAW's input, TASK's name is only a placeholder, in whose place that wrapper puts HLE17.", "caveats": ["HLE17's authors scaled its exchange and correlation empirically, partly to match semiconductors' measured band gaps, and this crystal may have been among those used."]}, "caution": "Some of these results are doubtful; see the notes after them.", "values": {"band_gap_in_HLE17_in_eV": 3.35, "excess_of_the_least_direct_gap_over_the_band_gap_in_HLE17_in_eV": 0}, "structure": {"origin_choice": 2, "cell": {"a": 4.142, "c": 7.647}, "sites": [["La", "2c", 0.25, 0.25, 0.1572], ["O", "2a", 0.75, 0.25, 0], ["Br", "2c", 0.25, 0.25, 0.6427]], "relaxed_in": "r²SCAN", "starting_structure": "a measured one from the Crystallography Open Database"}, "notes_on_the_results": {"notes": ["Band gap in HLE17, by GPAW, on the structure that r²SCAN gave: 3.35 eV, direct, at Γ.", "GPAW's PAW file for La is our own, made in PBEsol with 4s, 4p and 4d in the valence, since HLE17 contracts those shells, and the outer d and f levels depend on them. In HLE17 such files are untested against an all-electron program on any crystal. Where an edge lies in a flat f band, its place, and whether the gap is direct, are uncertain.", "HLE17's gap here is narrower than even r²SCAN's, probably at least in part because it pulls the empty f levels of La too low.", "Band gap in r²SCAN itself, by our DFT code in the ground state: 4.29 eV, direct, at Γ."], "on_the_method": {"caveats": ["HLE17's gap here is narrower than even r²SCAN's, probably at least in part because it pulls the empty f levels of La too low."]}}, "run_times": {"this_calculation": ["GPAW, HLE17 ground state and band-edge search, with the making of its PAW files (6 atoms, 64 k-points): 24 min on 4 vCPUs (Intel Xeon)."]}}